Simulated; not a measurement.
{"formula": "C13H14O3S", "space_group": "P-1", "property": "spin–orbit splittings at the band edges", "method": {"name": "r²SCAN with spin–orbit coupling", "program": "dft", "known_error": "In our tests on 11 semiconductors with no atom heavier than tellurium, r²SCAN's split-off energies were typically 5% under the measured ones (in Carrier and Wei, arXiv:cond-mat/0403409), while its gaps are usually too narrow, and its spin splittings have had only one test against measurement (Sakano et al., arXiv:1205.3005)."}, "notes": ["The bands, and so the gap, were made self-consistent with spin–orbit coupling, with no atom moved.", "The crystal has an inversion, which with time reversal keeps every level twofold, so no band's spins are split.", "Coordinates of k are in the reciprocal axes of the conventional cell.", "The remaining notes are on the crystal's structure and ground state.", "In a crystal of molecules, the gap in r²SCAN+rVV10 was typically 35 to 45% narrower than by G₀W₀ in our tests."], "values": {"r²SCAN_gap_without_the_coupling_eV": 3.64, "r²SCAN_gap_with_the_coupling_eV": 3.64, "valence_top_at": "near k = (0.49, 0, −0.54)", "conduction_bottom_at": "near k = (0.48, 0.1, 0.21)", "valence_spin_splitting_meV": 0, "valence_spin_splitting_coefficient_α_eV_Å": 0, "conduction_spin_splitting_meV": 0, "conduction_spin_splitting_coefficient_α_eV_Å": 0}, "structure": {"cell": {"a": 5.014, "b": 7.822, "c": 14.866, "alpha": 95.84, "beta": 92.88, "gamma": 89.74}, "sites": [["C", "2i", 0.0313, 0.0707, 0.1565], ["C", "2i", 0.0398, 0.8821, 0.7574], ["C", "2i", 0.1191, 0.3041, 0.0573], ["C", "2i", 0.1749, 0.5591, 0.6925], ["C", "2i", 0.2236, 0.1477, 0.1001], ["C", "2i", 0.2419, 0.8284, 0.4065], ["C", "2i", 0.2466, 0.9985, 0.7393], ["C", "2i", 0.2842, 0.1106, 0.8182], ["C", "2i", 0.3469, 0.6847, 0.4611], ["C", "2i", 0.3778, 0.7418, 0.2468], ["C", "2i", 0.4019, 0.0169, 0.6657], ["C", "2i", 0.4087, 0.8526, 0.3274], ["C", "2i", 0.4703, 0.242, 0.8277], ["H", "2i", 0.0357, 0.8009, 0.3821], ["H", "2i", 0.131, 0.4511, 0.6417], ["H", "2i", 0.1942, 0.5794, 0.9804], ["H", "2i", 0.1895, 0.5143, 0.7595], ["H", "2i", 0.2172, 0.6668, 0.5163], ["H", "2i", 0.2355, 0.9496, 0.4503], ["H", "2i", 0.2298, 0.6401, 0.2424], ["H", "2i", 0.2799, 0.0539, 0.0446], ["H", "2i", 0.3634, 0.6173, 0.6786], ["H", "2i", 0.3567, 0.563, 0.4182], ["H", "2i", 0.4062, 0.187, 0.1396], ["H", "2i", 0.3758, 0.9299, 0.6043], ["H", "2i", 0.4515, 0.2868, 0.5098], ["H", "2i", 0.496, 0.3278, 0.8895], ["O", "2i", 0.114, 0.0684, 0.8822], ["O", "2i", 0.142, 0.6845, 0.9499], ["O", "2i", 0.2719, 0.4088, 0.0315], ["S", "2i", 0.0952, 0.287, 0.316]], "relaxed_in": "r²SCAN+rVV10", "starting_structure": "a measured one from the Crystallography Open Database"}, "ground_state": {"method": "r²SCAN+rVV10", "program": "dft", "energy_above_hull_meV_per_atom": 157, "magnetic_order": "none"}, "notes_on_the_results": {"notes": ["Without the coupling, neither edge is a threefold level that lies clear of the other bands, so no split-off energy is given.", "The remaining notes are on the crystal's structure and ground state.", "Its volume ends 6% smaller than in the measured structure from which it began. The calculation leaves out thermal and zero-point expansion."]}, "run_times": {"this_property": ["r²SCAN single point, 2 runs (62 atoms): 8 s (18 k-points) and 15 s (72 k-points) on 16 vCPUs.", "r²SCAN single point with band energies, 2 runs (62 atoms, 18 k-points): 10 s (bands at 31 k-points) and 21 s (bands at 70 k-points) on 16 vCPUs (AMD EPYC).", "r²SCAN+SOC single point with band energies (62 atoms, 18 k-points, with a search for the band edges over many further k-points): 53 s on 16 vCPUs (AMD EPYC).", "Together these used 29 vCPU-minutes."]}}